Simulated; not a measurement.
{"formula": "La2SnS5", "space_group": "Pbam", "property": "point defect", "of": {"defect": "S vacancy", "site": ["S", "4g", 0.1867, 0.0697, 0]}, "method": {"name": "r²SCAN supercell at one k-point, searched from several starting structures in PBEsol, corrected for its size, and set against HSE06's band edges", "program": "VASP 6.6.1, with our DFT code for the band edges and the permittivity, and pydefect 0.10.1 for the correction", "known_error": "Seven anion vacancies' levels were 0.6 eV from measured ones on average; formation energies were 0.5 eV off for Schottky and Frenkel pairs, nearly all in halides, and a like calculation of neutral oxygen vacancies was 0.8 eV off."}, "caution": "Some of these results are doubtful; see the notes after them.", "structure": {"cell": {"a": 7.978, "b": 11.352, "c": 4.024}, "sites": [["La", "4g", 0.0742, 0.3312, 0], ["Sn", "2b", 0, 0, 0.5], ["S", "2d", 0, 0.5, 0.5], ["S", "4g", 0.1867, 0.0697, 0], ["S", "4h", 0.1431, 0.7987, 0.5]], "relaxed_in": "r²SCAN", "starting_structure": "a calculated one from the Materials Project"}, "values": {"host_band_gap_eV": 0.59, "stable_charges": [2, 1], "further_charges_may_be_stable": true, "transition_levels": [{"charges": "+2/+1", "above_valence_band_eV": null, "below_conduction_band_eV": null}], "formation_energy_with_fermi_level_at_valence_band_top_eV": {"+2": -0.58, "+1": null}, "formation_energy_with_fermi_level_in_mid_gap_eV": 0.01, "growth_for_these_energies": {"favours_the_defect": "most", "chemical_potentials_from_elements_at_0_K_eV": {"S": -0.71}, "in_equilibrium_with": ["solid La₂S₃ from the Materials Project", "solid SnS from the Materials Project"]}, "opposite_growth": {"chemical_potentials_from_elements_at_0_K_eV": {"S": -0.1}, "in_equilibrium_with": ["solid SnS₂ from the Materials Project", "solid LaS₂ from the Materials Project"], "adds_to_formation_energy_eV": 0.61}}, "ground_state": {"method": "r²SCAN", "program": "our DFT code", "energy_above_hull_meV_per_atom": 0, "magnetic_order": "none"}, "notes_on_the_results": {"notes": ["Charges from +2 to 0 were calculated, in a supercell of 64 atoms whose images lie 11.3 Å apart. There, at one mean-value k-point, away from Γ, VASP relaxed ten defect structures with PBEsol, and then, with r²SCAN, the best at each charge that the defect held. A relaxation stops, often at its first step in the second functional, once it is predicted to gain under 4 meV more in the first or 8 meV in the second, and that gain is counted. One that runs out of steps may have up to 50 meV left. The size correction (after Kumagai and Oba) uses a static permittivity of 22 to 27 by axis, from our DFT code's perturbation theory with r²SCAN. That functional gives this crystal a direct gap of only 0.31 eV, so the permittivity is a rough one, from a coarse k-mesh that avoids the points of high symmetry. Of three sites it is on the one that is lowest at a charge of +2, by 0.60 and 1.41 eV in PBEsol. Its other charges were started only there, and on another site its levels may differ.", "Aligned by the mean electrostatic potential, HSE06's valence-band top lies 0.30 eV below r²SCAN's, and its conduction-band bottom 0.08 eV above r²SCAN's, whose gap is 0.21 eV with the supercell's settings. These values leave out spin–orbit coupling, which hardly changes the ground state's gap. Unless it is said below, a deep level stays put while those edges move, so its depth changes by that edge's shift.", "The level (+2/+1) isn't settled: at a charge of +1, not every starting structure settled in the search for a distortion that traps its electron. It isn't known whether the defect can turn negative.", "At a charge of +2, its 2 nearest Sn (at first 2.63 Å away) move about 0.35 Å outwards, and its nearest La (at first 3.10 Å away) moves about 0.15 Å outwards.", "At a charge of 0 it or the atoms near it can rearrange, but the best such structure that was found misses being stable by 0.37 eV where it comes nearest: its 2 nearest Sn (at first 2.63 Å away) move by up to 0.5 Å outwards and 0.1 Å inwards, and its nearest La (at first 3.10 Å away) moves about 0.15 Å outwards.", "These further numbers aren't settled. By r²SCAN's own states, at +2, +1 and 0, (+1/0) lies 0.16 eV inside the conduction band, and (+2/+1) lies 0.19 eV inside the conduction band.", "Whether a charge more negative than +1 is stable isn't known, since that turns on an energy that this method can't give.", "These numbers aren't settled, and are only for information. With the Fermi level at the valence-band top, the formation energy came out at −0.01 eV or less at a charge of +1 and 0.58 eV or less at 0. A bound isn't a run's energy, but that of the next charge with a weakly bound carrier added.", "With the Fermi level less than 0.29 eV above the valence-band top its energy is below zero, so it would form until it had pushed the Fermi level back.", "The remaining notes are on the crystal's structure and ground state.", "In r²SCAN, a gap as narrow as this crystal's is often half the real one, or less."]}, "run_times": {"this_property": ["Our DFT code, r²SCAN single point (16 atoms, 24 k-points): 13 s on 4 vCPUs (AMD EPYC).", "Our DFT code, HSE06 single point with band energies, 2 runs (16 atoms, 48 k-points): 2.0 min (bands at 1 k-point) and 2.6 min (bands at 4 k-points) on 32 vCPUs (AMD EPYC).", "Our DFT code, r²SCAN single point with band energies (16 atoms, 72 k-points, bands at 4 k-points): 24 s on 4 vCPUs (AMD EPYC).", "Our DFT code, r²SCAN DFPT permittivity and Born charges with their ground state (16 atoms, 30 k-points): 2.5 min on 16 vCPUs (AMD EPYC).", "Our DFT code, r²SCAN DFPT Γ-point phonons with their ground state (16 atoms, 30 k-points): 21 min on 16 vCPUs (AMD EPYC).", "pydefect, finite-size charge corrections, 11 runs: 2 to 3 s each on 4 vCPUs, summing to 25 s.", "Its runs, timed or not, include those on the perfect crystal, and any on an element, but not those behind its hull of competing phases."]}}